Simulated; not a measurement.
{"formula": "TbErAg2Se4", "space_group": "Cmm2", "property": "refractive index and optical absorption", "method": {"name": "r²SCAN by independent particles, moved to HSE06's gap, without excitons, local fields, phonons or spin–orbit coupling", "program": "our DFT code", "known_error": "We have no test with 4f electrons held in the core, and in our tests on 54 other crystals with direct gaps over 1.2 eV, it missed the refractive index measured below the gap by 3% on average."}, "notes": ["The 4f electrons of Tb and Er are held in the core, so every transition from or to them is missing, and the real crystal can absorb light below these onsets.", "The onsets share the error of HSE06's gap. In our tests on 80 compounds of Cu or Ag, HSE06 missed the measured gap by 0.35 eV on average, and was usually too narrow.", "The remaining notes are on the crystal's structure and ground state.", "Tb and Er are calculated as trivalent, with their 4f electrons held in the core, so those moments and levels are left out. Their PAW files are pslibrary's, regenerated with an added f projector that was set by agreement with VASP.", "r²SCAN puts Cu's and Ag's filled d levels too high, so such a compound's gap is typically 0.6 to 1.1 eV too narrow, and can close."], "caution": "Some of these results are doubtful; see the notes after them.", "values": {"refractive_index_at_long_wavelengths": 2.75, "electronic_permittivity": 7.57, "refractive_index_at_589_nm": 3.07, "refractive_index_at_589_nm_by_polarisation": {"along a": 3.08, "along b": 3.08, "along c": 3.04}, "birefringence_at_long_wavelengths": 0.076, "birefringence_at_589_nm": 0.038, "abbe_number": null, "onset_of_direct_absorption_at_1_per_μm_eV": 2.33, "onset_above_band_gap_eV": 0.5, "onset_of_direct_absorption_at_10_per_μm_eV": 3.05, "direct_absorption_at_589_nm_per_μm": 0.0088, "efficiency_of_an_ideal_solar_cell_0.5_μm_thick_by_direct_absorption_percent": 11.6}, "structure": {"cell": {"a": 9.553, "b": 9.552, "c": 4.262}, "sites": [["Ag", "4c", 0.25, 0.25, 0], ["Tb", "2a", 0, 0, 0.2108], ["Er", "2b", 0, 0.5, 0.7845], ["Se", "4d", 0.204, 0, 0.7191], ["Se", "4e", 0, 0.3005, 0.2757]], "relaxed_in": "r²SCAN", "starting_structure": "a calculated one from the Open Quantum Materials Database"}, "ground_state": {"method": "r²SCAN", "program": "our DFT code", "energy_above_hull_meV_per_atom": 0, "magnetic_order_without_4f_moments": "none"}, "notes_on_the_results": {"notes": ["Every transition is moved up by 0.46 eV, which makes the least direct gap 1.82 eV, as in HSE06. That is also its band gap.", "The transition across r²SCAN's least direct gap, at Γ, is forbidden or nearly so: its Kane energy 2|p|²/m is under 0.01 eV. The first transition at that point whose mean Kane energy is 1 eV or more lies 0.52 eV higher.", "Direct absorption that is under 1 per μm, but can still matter in a thick piece, begins at the least direct gap of 1.82 eV.", "Some polarisation reaches 1 per μm at 2.30 eV, and at 2.56 eV all of them do, a spread of 0.26 eV. By axis, it is first reached at 2.56 eV along a, 2.46 eV along b and 2.30 eV along c.", "Up to 9 eV, the mean ε₂, smoothed by 0.1 eV, has peaks of 11 at 4.1 eV and 7.3 at 7.6 eV.", "Light of 589 nm lies above the direct gap, so the index there is the real part of a complex one, which we haven't tested and which can change fast with the wavelength. The mean index rises by 0.3129 from 656 to 486 nm, for an Abbe number of 6.6, which doesn't count, since the crystal absorbs at or near those wavelengths.", "Sunlight (AM1.5G) offers 19.1 mA/cm² above the band gap of 1.82 eV, of which a film 500 nm thick on a mirror, with no reflection at its front, absorbs 8.4. With only the radiative loss of a perfect absorber with that gap, a film's efficiency would be 11.6%."]}, "run_times": {"this_property": ["Our DFT code, HSE06 single point with band energies (8 atoms, 105 k-points, bands at 4 k-points): 1.7 min on 16 vCPUs (AMD EPYC).", "Our DFT code, r²SCAN single point with independent-particle optics (8 atoms, 80 k-points, 20-point k-mesh for the optics, 109 bands, k·p interpolation between the k-points): 2.7 min on 4 vCPUs (Intel Xeon).", "Our DFT code, r²SCAN single point with independent-particle optics (8 atoms, 80 k-points, 1 k-point for the optics, 23 empty bands): 26 s on 4 vCPUs (Intel Xeon).", "Together these used 39 vCPU-minutes."]}}